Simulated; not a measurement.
{"formula": "K2ScNp3O12", "space_group": "C2/m", "property": "Bader charges", "method": {"name": "r²SCAN+U (U = 1 eV on Np), with Bader's analysis of the density", "program": "our DFT code", "known_error": "In our tests on over 100 crystals, our DFT code's and VASP's mean charges of an element differed by 0.01 e in the median, and by about 0.3 e at most, in perchlorates, where our DFT code's match a calculation with all the electrons."}, "notes": ["Sites are numbered by element in the order of the structure's list, and are given only where an element's atoms differ by 0.05 e or more.", "A Bader charge is not an oxidation state: in a salt it's usually smaller, and in an alloy it also counts how the atoms share the space.", "Our own script averages the atoms' charges, and gives any maximum of the density on a bond between two like atoms of a non-metal or metalloid to those atoms.", "The values leave out spin–orbit coupling.", "The remaining notes are on the crystal's structure and ground state.", "The ground state's moments on neptunium are the spins alone, without the orbital moments that spin–orbit coupling brings. The real moments on neptunium, and their order, may be quite different, or they may vanish.", "With spin–orbit coupling a gap in r²SCAN+U is usually too narrow, so it needn't be nearer the real one than the gap without.", "r²SCAN+U can choose the wrong magnetic order, or give one to a crystal that really has none.", "With a U, an order of the f orbitals can distort a crystal far more than it really does."], "values": {"mean_charges_e": {"K": 0.93, "Sc": 2.16, "Np": 2.91, "O": -1.06}, "charges_of_unlike_sites_e": {"Np1": 2.99, "Np2": 2.88, "O1": -1.03, "O2": -1.09, "O3": -1.06, "O4": -1.07}, "mean_basin_volumes_Å3": {"K": 24.1, "Sc": 8.4, "Np": 13.8, "O": 17.1}}, "structure": {"cell": {"a": 12.749, "b": 7.864, "c": 7.565, "beta": 121.8}, "sites": [["K", "4i", 0.3507, 0, 0.6755], ["Sc", "2a", 0, 0, 0], ["Np", "2c", 0, 0, 0.5], ["Np", "4e", 0.25, 0.25, 0], ["O", "4i", 0.0623, 0, 0.3175], ["O", "4i", 0.3202, 0, 0.0574], ["O", "8j", 0.1275, 0.183, 0.6752], ["O", "8j", 0.1282, 0.1926, 0.0655]], "relaxed_in": "r²SCAN+U (U = 1 eV on Np)", "starting_structure": "a calculated one from the Alexandria database"}, "ground_state": {"method": "r²SCAN+U", "program": "our DFT code", "energy_above_hull_meV_per_atom": 92, "magnetic_order": "antiferromagnetic"}, "notes_on_the_results": {"notes": ["The basins leave out 6% of the cell, where the density is under 0.001 electrons per bohr³.", "The remaining notes are on the crystal's structure and ground state.", "The crystal's relaxation began in space group R-3m with 18 atoms in the primitive cell, and didn't keep that symmetry."]}, "run_times": {"this_property": ["Our DFT code, r²SCAN+U single point with Bader charges (18 atoms, 5×5×5 k-mesh, spin-polarised): 88 s on 16 vCPUs (Intel Xeon)."]}}